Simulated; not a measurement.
{"step": "I2* → 2 I*", "face": "IrAl(110)", "about": "Part of a network of reactions for the thermal atomic layer deposition of IrAl on itself. The slab was cut from the crystal at rev-vdW-DF2's lattice (a = 3.006 Å), and is 6.5 Å thick, with its lowest 50% of atoms held and Al and Ir outermost. In rev-vdW-DF2 it had the lowest surface energy, by only 1 to 3%, of 8 endings of 5 low-index faces that aren't polar, each in its smallest cell, at chemical potentials midway between those of the film's equilibria with its two neighbouring solids. In rev-vdW-DF2's tests of this slab with Cl, CO and an adatom, a finer k-mesh than the energies' moved an energy of adsorption by up to 0.04 eV (2.2%), a wider cell (where the site was the same) by 0.02 eV (1.0%), and more held layers by 0.08 eV (4.1%), where the percentages are of those energies' mean size.", "method": "Plane-wave PAW DFT in our DFT code. rev-vdW-DF2 made the structures and vibrations, from starts that learned potentials proposed, and r²SCAN+rVV10, optB88-vdW and RPBE are single points on those structures. optB88-vdW is close kin to rev-vdW-DF2, so their agreement shows little, and RPBE has no dispersion, so it binds large fragments too weakly. A star marks what is adsorbed. Each fragment is alone in its cell on a clean face, where a film that grows is crowded and rough. Energies are electronic, with no zero-point energy unless they say so. The slab is Al32Ir32, with its lowest 32 atoms held, in a cell of 1.02 nm² by 25 Å, with a dipole correction. Its k-mesh is 2×2 shifted for structures and 3×3 for energies, which are extrapolated from a Gaussian smearing of 0.2 eV. Each energy had a search for lower electronic states. rev-vdW-DF2's also tested for a magnet, and the other methods have spin only where it found one. Wavenumbers are with the slab held still, so by the reduced mass the stretch of a bond to one of its atoms is too low, by up to about half where that atom is much the lighter. Reactants and products are each at their lowest found, and apart, from runs that aren't among those timed here. Free molecules and solids were relaxed in rev-vdW-DF2 too, in cells and meshes of their own, and each method has one cutoff for them and the slab. Atoms count as bonded within 1.22 times the sum of their covalent radii plus 0.1 Å, and hollows of different stacking aren't told apart.", "search": "The learned potential PET-MAD began 18 scans and 40 guesses with the bonds half made, and refined the lowest, which it also tried at 24 other places. Another learned potential climbed from 32 copies of the lowest tops. DFT tried 2 of the lowest paths, and a lower one may exist. Moves between sites and conformers are taken to be faster than the step. One calculator jumped between all these structures, which is the likely cause of any warning on its trajectory's energy.", "known_errors": ["Against 15 barriers of small molecules on Ru, Rh, Ir and NiAl, derived from measurements (three are those of functionals that match molecular beams, one of them RPBE), the mean absolute error was 0.41 eV (46% of the mean size) in rev-vdW-DF2, 0.50 (55%) in r²SCAN+rVV10, 0.35 (39%) in optB88-vdW and 0.16 (18%) in RPBE. On average rev-vdW-DF2 put the 7 from the gas 0.56 eV (77%) too low, the 5 splittings on the surface 0.29 eV (31%) too low and the 3 recombinations 0.28 eV (22%) too high. In rev-vdW-DF2, 29 differences between them of over 0.2 eV (0.87 on average) were 58% off, and 86% had the right sign. So rev-vdW-DF2 missed our pass mark (0.2 eV and 25%, with differences under 50% off and 85% right in sign). RPBE met it. Trends between faces are barely tested. No measured case had a halogen, a precursor or a large ligand, or was on Mo or a silicide.", "A random 162 steps were searched again on PET-MAD alone, about three times as hard and from another seed. In rev-vdW-DF2 its top was over 0.1 eV lower (about 14% of a typical barrier) in 24, and that much higher in 11. Only 10 of the lower ones were converged saddles that lead to the products, and those were at most 0.5 eV lower.", "As a test of the program alone, VASP made r²SCAN+rVV10 single points on the same structures for 1099 steps of smaller fragments without spin. Its barriers differed from our DFT code's by a mean 0.004 eV (0.6% of their mean size), and by at most 0.03."], "outcome": "On the lowest proposed path DFT found no saddle, and its start relaxed straight to the products. The top is no stationary point: DFT relaxed it with its reacting coordinates held where PET-MAD's path was highest, and with springs on any other bond within the adsorbate that was about to part.", "top_above_the_free_molecule_eV": {"rev-vdW-DF2": -1.13, "r²SCAN+rVV10": -1.21, "optB88-vdW": -1.16, "RPBE": -0.57, "range": "0.64 eV, 63% of their mean size (0.08 eV without RPBE)", "signs": "agree"}, "rates": {"about": "By transition-state theory, at kT/h over the highest in free energy of the top and the two sides, with no tunnelling, diffusion or count of equivalent paths. Where two fragments meet, a constant is per site, and is to be multiplied by both coverages. The adsorbate's atoms vibrate harmonically on a rigid slab, with imaginary modes and those under 50 cm⁻¹ raised to that, which understates the entropy of what is loosely bound.", "°C": [200, 300, 400], "backward": {"rev-vdW-DF2_zero_point_change_to_the_top_eV": -0.01, "rev-vdW-DF2_prefactor_over_the_top_at_300_°C_per_s": "4.4e+12", "log10_rate_constant_per_s": {"rev-vdW-DF2": [-13.7, -9.1, -5.9], "r²SCAN+rVV10": [-17.7, -12.4, -8.7], "optB88-vdW": [-12.1, -7.8, -4.7], "RPBE": [-9.6, -5.7, -3.0], "range": [8.1, 6.7, 5.7], "range_without_RPBE": [5.6, 4.6, 4.0]}}}, "in_rev-vdW-DF2": {"apart": {"I*": "I to 1 Al and 2 Ir"}, "along_the_path": {"top": {"eV_against_the_top_on_the_structures_mesh": 0.0, "parting_I1–I2_Å": 3.15, "bonded": "I to 2 Al and 1 Ir"}, "after": {"eV_against_the_top_on_the_structures_mesh": -2.55, "parting_I1–I2_Å": 6.01, "bonded": "I to 1 Al and 2 Ir (×2)"}}, "at_the_top": {"bonds_to_the_slab_Å": {"I1–Al(s)": [2.87, 2.89], "I1–Ir(s)": [2.89]}, "own_bonds_Å": {"I1–I2": 3.15}, "bader_charge_e": -0.53, "bader_charges_e": {"I1": -0.23, "I2": -0.3}, "work_function_eV": {"clean": 5.22, "with_it": 6.22}, "d_band_centre_of_the_bonded_atoms_when_clean_eV": -1.69, "largest_move_of_a_slab_atom_Å": 0.06, "wavenumbers_cm-1": "4i 9 38 44 59 97", "structure_Å": "I1 0.00 0.00 2.28; I2 -1.66 0.80 4.83; Al(s) 0.31 1.70 -0.04; Al(s) -1.48 -0.82 -0.04; Ir(s) 1.20 -0.82 -0.22"}}, "notes": ["I2* has no energy, as it relaxed to 2 I*.", "No barrier was sought between the gas and its adsorbed state."], "run_times": ["a search for a fragment's poses with the learned potential PET-MAD (66 atoms): 115 s on 16 vCPUs (AMD EPYC).", "a search for a step's saddles with the learned potential PET-MAD (66 atoms): 1,136 s on 16 vCPUs (Intel Xeon).", "rev-vdW-DF2 search for a saddle and its ends in our DFT code, with the learned potential PET-MAD choosing the steps (66 atoms): 768 s on 16 vCPUs (AMD EPYC).", "rev-vdW-DF2 relaxation of a slab in our DFT code (64 atoms): 18 s on 16 vCPUs (AMD EPYC).", "rev-vdW-DF2 single point on a slab in our DFT code, with a search for lower electronic states, 3 runs (64 to 66 atoms): 13 to 604 s each on 16 vCPUs (AMD EPYC, Intel Xeon).", "r²SCAN+rVV10 single point on a slab in our DFT code, with a search for lower electronic states, 2 runs (64 to 66 atoms): 79 to 283 s each on 16 vCPUs (AMD EPYC, Intel Xeon).", "optB88-vdW single point on a slab in our DFT code, with a search for lower electronic states, 2 runs (64 to 66 atoms): 30 to 40 s each on 16 vCPUs (AMD EPYC).", "RPBE single point on a slab in our DFT code, with a search for lower electronic states, 2 runs (64 to 66 atoms): 19 to 30 s each on 16 vCPUs (AMD EPYC).", "searches for saddles and their ends with a learned potential, and not DFT (66 atoms): 17 s on one shared H100.", "rev-vdW-DF2 force constants of an adsorbate by finite differences in our DFT code (66 atoms): 135 s on 16 vCPUs (AMD EPYC)."]}